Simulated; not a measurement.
{"formula": "Ba4SnSb", "space_group": "I4_1/amd", "property": "Mössbauer parameters", "of": {"nucleus": "121Sb"}, "method": {"name": "r²SCAN", "program": "dft", "known_error": "In our tests its isomer shifts missed 16 measured ones by 0.5 mm/s on average, and its quadrupole couplings missed 83 measured ones of various elements, three of them Sb's, by 10% in the median."}, "notes": ["The parameters are for atoms at rest. Velocities are for the γ ray of 37.13 keV. The coupling is eQVzz, for the ground level's tabulated quadrupole moment Q of −543 mb (Stone, IAEA, INDC(NDS)-0833, 2021).", "The hyperfine field rests on the calculated magnetic order, leaves out its orbital and dipolar parts, and isn't given as a value. At Sb in Pd₂MnSb it was 15% too large (Phys. Rev. C 13, OSTI 7362589).", "The isomer shift is against InSb, from the density at the nucleus by a straight line that is fitted to the measured shifts of 16 sites. In our tests that line put InSb itself at +0.47 mm/s, and not at zero. How well it ranks similar crystals hasn't been tested.", "Spin–orbit coupling is left out, which can move the gradients at and beside Sn and Sb. In our tests it moved some heavy elements' by next to nothing, and Bi's in Bi₂Se₃ by over half.", "The gradients are those of the magnetic state, whose order, uneven filling of the orbitals or slight distortion can give a site a gradient or an asymmetry that the structure's symmetry forbids."], "caution": "The crystal's structure or ground state is in some doubt; see the notes after the results.", "structure": {"origin_choice": 2, "cell": {"a": 8.329, "c": 16.69}, "sites": [["Ba", "16f", 0.2478, 0, 1], ["Sn", "4a", 0, 0.75, 0.125], ["Sb", "4b", 0, 0.25, 0.375]], "relaxed_in": "r²SCAN", "starting_structure": "a calculated one from the Alexandria database"}, "values": {"sites": {"Sb": {"isomer_shift_mm_per_s": 1.29, "quadrupole_coupling_mm_per_s": 0.16, "Vzz_1e21_V_per_m2": -0.36, "asymmetry": 0, "Vzz_axis": "along c", "contact_hyperfine_field_T": null}}}, "ground_state": {"method": "r²SCAN", "program": "dft", "energy_above_hull_meV_per_atom": 25, "magnetic_order": "ferromagnetic"}, "notes_on_the_results": {"notes": ["At Sb the calculation gives a contact hyperfine field of +2.1 T, counted as positive along the crystal's net spin moment.", "By Löwdin's projections, Sb's valence shell holds 1.54 s and 4.05 p electrons, of which the p orbital along the axis of Vzz holds 1.36 electrons, and the two across it 1.35 each on average. These counts move charge from anions to cations, so they compare only between sites with like neighbours, and to about 0.03 electron. In our tests an imbalance of under 0.2 electron followed the gradient poorly. In a few test crystals an s electron was worth about −19 mm/s of shift, and a p electron +1.", "The remaining notes are on the crystal's structure and ground state.", "DFT often gives a metal weak moments that the real one lacks, so this one's may not be real."]}, "run_times": {"this_property": ["r²SCAN single point with electric field gradients, 2 runs (12 atoms, spin-polarised): 31 s (147 k-points) and 70 s (392 k-points) on 16 vCPUs (AMD EPYC).", "r²SCAN single point (12 atoms, 147 k-points, spin-polarised): 49 s on 16 vCPUs (AMD EPYC).", "Together these used 40 vCPU-minutes."]}}